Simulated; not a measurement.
{"formula": "SiSeS", "space_group": "C2/m", "property": "large polarons", "method": {"name": "r²SCAN+rVV10, by Fröhlich's model and Feynman's solution of it, from the band masses, the Born charges and the vibrations at Γ, with the response to a field in r²SCAN", "program": "dft", "known_error": "In our tests on six simple semiconductors and halides, the electrons' coupling lay within 20% of the value that follows from measurements in five (listed by Devreese, arXiv:cond-mat/0004497) and was half of it in CuCl (whose measured phonon we took from memory), and holes, edges of d or f bands and compounds of Pb, Bi or Po weren't tested."}, "notes": ["Spin–orbit coupling is left out. Where the edge is made of the p, d or f levels of Se, it can change a mass severalfold, and the other values change with the mass.", "Masses are in electron masses, at the polar phonons' energy from each band edge, and α is the Fröhlich coupling. The model leaves out short-range forces, which can trap a carrier whatever its α.", "Here k is in the reciprocal vectors of the cell that is given.", "The remaining notes are on the crystal's structure and ground state.", "The gap in r²SCAN+rVV10 is typically 20 to 30% too narrow, by our tests."], "values": {"electron_frohlich_coupling": 0.637, "electron_polaron_binding_meV": 39, "electron_polaron_mass_m_e": 0.94, "hole_frohlich_coupling": 0.784, "hole_polaron_binding_meV": 48, "hole_polaron_mass_m_e": 1.7, "mean_longitudinal_polar_phonon_meV": 60}, "structure": {"cell": {"a": 11.296, "b": 5.684, "c": 5.688, "beta": 120.38}, "sites": [["Si", "4g", 0, 0.2439, 0], ["Se", "4i", 0.3734, 0, 0.6543], ["S", "4i", 0.1137, 0, 0.9046]], "relaxed_in": "r²SCAN+rVV10", "starting_structure": "a calculated one from the Open Quantum Materials Database"}, "ground_state": {"method": "r²SCAN+rVV10", "program": "dft", "energy_above_hull_meV_per_atom": 15, "magnetic_order": "none"}, "notes_on_the_results": {"notes": ["ε∞ is 4.34 and ε₀ is 5.52, and 1/ε∞ − 1/ε₀, as a mean over directions, is 0.0426. The longitudinal polar modes that screen most lie between 56 and 71 meV.", "Electrons, at a point near k = (1, 0.14, 0): the conductivity mass is 0.84, and α uses ⟨√m⟩² = 0.90. Summed over the polar modes, α is 0.64, and with a mean phonon of 61 meV the length √(ħ/2mω) is 8.4 Å. The polaron is bound by 39.0 meV, and its mass is 0.94. By direction and band, the masses run from about 0.54 to 1.8 or more, so one mass stands for them only roughly.", "Holes, at a point near k = (0.47, 0, −0.57): the conductivity mass is 1.5, and α uses ⟨√m⟩² = 1.6. Summed over the polar modes, α is 0.78, and with a mean phonon of 60 meV the length √(ħ/2mω) is 6.4 Å. The polaron is bound by 47.6 meV, and its mass is 1.7. With the band's anisotropy, the coupling is taken to add to the polaron's mass as α = 0.87 would in a round band. By direction and band, the masses run from about 1.1 to 3.6 or more, so one mass stands for them only roughly."]}, "run_times": {"this_property": ["r²SCAN+rVV10 finite-difference Γ-point phonons with their ground state (6 atoms, 120 k-points): 33 s on 16 vCPUs (AMD EPYC).", "r²SCAN DFPT permittivity and Born charges with their ground state (6 atoms, 120 k-points, further k-points of its own for the field's response): 9 s on 16 vCPUs (AMD EPYC).", "r²SCAN+rVV10 single point with band energies, 2 runs (6 atoms, 60 k-points, bands at 196 k-points): 4 to 5 s each on 16 vCPUs (AMD EPYC).", "r²SCAN+rVV10 single point with band energies (6 atoms, 60 k-points, bands at 1 k-point): 8 s on 4 vCPUs (AMD EPYC).", "Together these used 14 vCPU-minutes."]}}